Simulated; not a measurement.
{"formula": "Pb2CdCl6", "space_group": "Pnnm", "property": "electric field gradients and quadrupole couplings", "method": {"name": "r²SCAN+rVV10", "program": "dft", "known_error": "In our tests on 74 crystals, 83 quadrupole couplings of various elements lay typically 10% from the measured ones, and within 25% four times in five, though small ones can be far off."}, "notes": ["The gradients are for atoms at rest. Vzz is the tensor's principal value of largest size. A coupling is the size of eQVzz/h, for the isotope's tabulated quadrupole moment Q (Stone, IAEA, INDC(NDS)-0833, 2021). A site's number counts its element's sites in the structure's order.", "Spin–orbit coupling is left out, which can move the gradients at and beside Pb. In our tests it moved some heavy elements' by next to nothing, and Bi's in Bi₂Se₃ by over half.", "We haven't compared a gradient at Pb with measurement, so the known error doesn't cover it.", "The remaining notes are on the crystal's structure and ground state.", "Without spin–orbit coupling, the gap in r²SCAN+rVV10 of a halide of Tl or Pb is typically about 10% too narrow.", "With spin–orbit coupling a gap in r²SCAN+rVV10 is usually too narrow, so it needn't be nearer the real one than the gap without."], "caution": "Some of these results are doubtful; see the notes after them.", "values": {"sites": {"Pb": {"Vzz_1e21_V_per_m2": 5.51, "asymmetry": 0.35}, "Cd": {"Vzz_1e21_V_per_m2": -1.23, "asymmetry": 0.13}, "Cl1": {"Vzz_1e21_V_per_m2": 3.3, "asymmetry": 0.81, "Vzz_axis": "at 21° to its shortest bond (to Cd)", "isotope": "35Cl", "quadrupole_coupling_size_MHz": 6.51, "highest_NQR_line_MHz": 3.59}, "Cl2": {"Vzz_1e21_V_per_m2": -8.18, "asymmetry": 0.5, "Vzz_axis": "at 83° to its shortest bond (to Cd)", "isotope": "35Cl", "quadrupole_coupling_size_MHz": 16.2, "highest_NQR_line_MHz": 8.41}}}, "structure": {"cell": {"a": 6.303, "b": 7.113, "c": 12.075}, "sites": [["Pb", "4e", 0, 0, 0.1765], ["Cd", "2c", 0, 0.5, 0], ["Cl", "4g", 0.231, 0.1906, 0], ["Cl", "8h", 0.2402, 0.6593, 0.152]], "relaxed_in": "r²SCAN+rVV10", "starting_structure": "a calculated one from the Alexandria database"}, "ground_state": {"method": "r²SCAN+rVV10", "program": "dft", "energy_above_hull_meV_per_atom": 62, "magnetic_order": "none"}, "notes_on_the_results": {"notes": ["By Löwdin's projections, Cl1's p orbital along the axis of Vzz holds 1.84 electrons, and the two across it 1.85 each on average; Cl2's p orbital along the axis of Vzz holds 1.95 electrons, and the two across it 1.80 each on average. These counts move charge from anions to cations, so they compare only between sites with like neighbours, and to about 0.03 electron. In our tests an imbalance of under 0.2 electron followed the gradient poorly.", "Where the asymmetry is near 1, Vzz's sign and axis say little."]}, "run_times": {"this_property": ["r²SCAN+rVV10 single point with electric field gradients (18 atoms, 72 k-points): 15 s on 16 vCPUs (Intel Xeon).", "r²SCAN+rVV10 single point (18 atoms, 72 k-points): 12 s on 16 vCPUs (AMD EPYC).", "Together these used 7.2 vCPU-minutes."]}}